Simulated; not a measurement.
{"formula": "Bi10O12(SeO4)3", "space_group": "C2", "property": "point defect", "of": {"defect": "F on O's site", "site": ["O", "4c", 0.2235, 0.2758, 0.3129]}, "method": {"name": "r²SCAN supercell at one k-point, searched from several starting structures in PBEsol, corrected for its size, and set against HSE06's band edges", "program": "VASP 6.6.1, with our DFT code for the band edges and the permittivity, and pydefect 0.10.1 for the correction"}, "notes": ["Charges from +1 to −1 were calculated, in a supercell of 74 atoms whose images lie 10.2 Å apart. There, at one mean-value k-point, away from Γ, VASP relaxed 14 defect structures with PBEsol, and then, with r²SCAN, the best at each charge that the defect held. A relaxation stops, often at its first step in the second functional, once it is predicted to gain under 4 meV more in the first or 8 meV in the second, and that gain is counted. One that runs out of steps may have up to 50 meV left. The size correction (after Kumagai and Oba) uses a static permittivity of 20 to 44 by axis. Of three sites it is on the one that is lowest at a charge of +1, by 1.15 and 1.25 eV in PBEsol. Its other charges were started only there, and on another site its levels may differ. Of the 13 sites that O has, only three were calculated.", "Only the nearest neighbours are listed, so longer bonds may be left out. In such a compound of Bi, HSE06's gap may be too wide as well as too narrow, and the levels' depths err with it. The edges' error also passes into the formation energies of charged states, and of those with a shallow or localised carrier.", "The remaining notes are on the crystal's structure and ground state.", "With spin–orbit coupling a gap in r²SCAN is usually too narrow, so it needn't be nearer the real one than the gap without."], "caution": "Some of these results are doubtful; see the notes after them.", "values": {"host_band_gap_eV": 3.91, "stable_charges": [1, -1], "transition_levels": [{"charges": "+1/-1", "above_valence_band_eV": 1.79, "below_conduction_band_eV": 2.12}], "formation_energy_with_fermi_level_at_valence_band_top_eV": {"+1": -1.39, "0": 1.19, "-1": 2.19}, "formation_energy_with_fermi_level_in_mid_gap_eV": 0.24, "growth_for_these_energies": {"chemical_potentials_from_elements_at_0_K_eV": {"F": -2.9, "O": -0.62}, "in_equilibrium_with": ["solid Bi₁₄O₂₀(SeO₄) (structure by analogy)", "solid BiOF from the Materials Project", "solid Bi₂O₂(SeO₃) from the Materials Project"]}}, "structure": {"cell": {"a": 23.791, "b": 5.706, "c": 8.502, "beta": 97}, "sites": [["Bi", "4c", 0.0347, 0, 0.3156], ["Bi", "4c", 0.077, 0.4985, 0.5877], ["Bi", "4c", 0.1463, 0.4959, 0.2398], ["Bi", "4c", 0.1933, 0.9236, 0.5443], ["Bi", "4c", 0.2412, 0.4961, 0.8152], ["Se", "2a", 0, 0.4875, 0], ["Se", "4c", 0.1304, 0.9728, 0.9177], ["O", "2b", 0, 0.2064, 0.5], ["O", "2b", 0, 0.7231, 0.5], ["O", "4c", 0.0201, 0.3278, 0.8553], ["O", "4c", 0.0526, 0.6543, 0.079], ["O", "4c", 0.0798, 0.9031, 0.7759], ["O", "4c", 0.1007, 0.274, 0.3942], ["O", "4c", 0.1077, 0.7578, 0.4154], ["O", "4c", 0.1127, 0.0972, 0.0794], ["O", "4c", 0.1686, 0.7366, 0.9735], ["O", "4c", 0.1739, 0.1518, 0.8371], ["O", "4c", 0.1771, 0.5726, 0.6336], ["O", "4c", 0.2207, 0.7593, 0.3395], ["O", "4c", 0.2235, 0.2758, 0.3129]], "relaxed_in": "r²SCAN", "starting_structure": "a guess, made by putting other elements into another crystal's structure, and relaxing or resizing it with learned potentials"}, "ground_state": {"method": "r²SCAN", "program": "our DFT code", "energy_above_hull_meV_per_atom": 0, "magnetic_order": "none"}, "notes_on_the_results": {"notes": ["Aligned by the mean electrostatic potential, HSE06's valence-band top lies 0.51 eV below r²SCAN's, and its conduction-band bottom 0.29 eV above r²SCAN's, whose gap is 3.10 eV with the supercell's settings. These values leave out spin–orbit coupling, which narrows the ground state's gap by 0.28 eV. Unless it is said below, a deep level stays put while those edges move, so its depth changes by that edge's shift.", "The level (+1/−1) takes more than one electron at once (negative U), and there the charge 0 lies 0.79 eV higher.", "At a charge of +1, it has 2 Bi at 2.25 to 2.39 Å and 1 O at 2.67 Å, where O had 3 Bi at 2.16 to 2.35 Å and 1 O at 2.62 Å (of which 1 Bi is now 2.79 Å away). At a charge of −1, it has 2 Bi at 2.31 to 2.44 Å and 1 O at 2.79 Å, where O had 3 Bi at 2.16 to 2.35 Å and 1 O at 2.62 Å (of which 1 Bi is now 3.16 Å away), and lies 0.3 Å off the site, and one O atom has moved 2.1 Å towards the defect's site.", "By these energies the crystal can't form from O₂ at 1000 K and 1 bar (−1.10 eV for O), so the growth that needs the least of that gas is taken, whether or not it is the best.", "With the Fermi level less than 1.39 eV above the valence-band top, or less than 1.72 eV below the conduction-band bottom, its energy is below zero, so it would form until it had pushed the Fermi level back.", "The remaining notes are on the crystal's structure and ground state.", "The ground state's band edges weren't searched for again with spin–orbit coupling, so its gap with that may be too wide.", "Without spin–orbit coupling, a wide gap in r²SCAN of an oxide of Bi is typically within about 10% of the measured edge of absorption."], "on_the_method": {"known_error": "Twenty donors' levels were 0.15 eV from measured ones on average, but the seven deeper than 0.1 eV were 0.4 off and the worst 1.4; formation energies were 0.5 eV off for Schottky and Frenkel pairs, nearly all in halides, and a like calculation of neutral oxygen vacancies was 0.8 eV off."}}, "run_times": {"this_property": ["Our DFT code, r²SCAN single point, 2 runs (37 atoms): 15 s (25 k-points) and 37 s (80 k-points) on 16 vCPUs (AMD EPYC).", "Our DFT code, HSE06 single point with band energies (37 atoms, 15 k-points, bands at 6 k-points): 19 min on 16 vCPUs (Intel Xeon).", "Our DFT code, r²SCAN single point with band energies (37 atoms, 36 k-points, bands at 4 k-points): 30 s on 16 vCPUs (Intel Xeon).", "Our DFT code, r²SCAN DFPT Γ-point phonons, permittivity and Born charges with their ground state (37 atoms, 25 k-points, further k-points of its own for the field's response): 4.6 min on 16 vCPUs (AMD EPYC).", "Our DFT code, r²SCAN DFPT Γ-point phonons with their ground state (37 atoms, 80 k-points): 14 min on 16 vCPUs (AMD EPYC).", "pydefect, finite-size charge corrections, 21 runs: 2 to 3 s each on 4 vCPUs (Intel Xeon), summing to 44 s.", "Its runs, timed or not, include those on the perfect crystal, and any on an element, but not those behind its hull of competing phases."]}}